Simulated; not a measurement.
{"formula": "Sr4ScV3O12", "space_group": "I4/mmm", "property": "Bader charges", "method": {"name": "r²SCAN+U (U = 1 eV on V), with Bader's analysis of the density", "program": "our DFT code", "known_error": "In our tests on over 100 crystals, our DFT code's and VASP's mean charges of an element differed by 0.01 e in the median, and by about 0.3 e at most, in perchlorates, where our DFT code's match a calculation with all the electrons."}, "notes": ["Sites are numbered by element in the order of the structure's list, and are given only where an element's atoms differ by 0.05 e or more.", "A Bader charge is not an oxidation state: in a salt it's usually smaller, and in an alloy it also counts how the atoms share the space.", "Our own script averages the atoms' charges, and gives any maximum of the density on a bond between two like atoms of a non-metal or metalloid to those atoms.", "The remaining notes are on the crystal's structure and ground state.", "r²SCAN+U can choose the wrong magnetic order, or give one to a crystal that really has none.", "A U can give moments to a compound with one d electron that really has none, as it does the metal SrVO₃, and VO₂, whose ions really pair.", "With a U, an order of the d orbitals can distort a crystal far more than it really does."], "caution": "The crystal's structure or ground state is in some doubt; see the notes after the results.", "values": {"mean_charges_e": {"Sr": 1.63, "Sc": 2.06, "V": 2.28, "O": -1.29}, "charges_of_unlike_sites_e": {"V1": 2.37, "V2": 2.23, "O1": -1.31, "O2": -1.31, "O3": -1.3, "O4": -1.25}, "mean_basin_volumes_Å3": {"Sr": 15.5, "Sc": 7.7, "V": 6.5, "O": 12.3}}, "structure": {"cell": {"a": 7.761, "c": 7.868}, "sites": [["Sr", "8f", 0.25, 0.25, 0.25], ["Sc", "2a", 0, 0, 0], ["V", "2b", 0, 0, 0.5], ["V", "4c", 0, 0.5, 0], ["O", "4d", 0, 0.5, 0.25], ["O", "4e", 0, 0, 0.261], ["O", "8i", 0.2639, 0, 0], ["O", "8j", 0.2573, 0.5, 0]], "relaxed_in": "r²SCAN+U (U = 1 eV on V)", "starting_structure": "a calculated one from the Alexandria database"}, "ground_state": {"method": "r²SCAN+U", "program": "our DFT code", "energy_above_hull_meV_per_atom": 35, "magnetic_order": "ferromagnetic", "kind_of_order_is_decided_in_this_method": false}, "notes_on_the_results": {"notes": ["The remaining notes are on the crystal's structure and ground state.", "The crystal's relaxation began in space group Im-3m with 20 atoms in the primitive cell, and didn't keep that symmetry.", "The magnetic order is undecided, since the lowest states are too close to rank with confidence.", "The gap depends on the order: in r²SCAN+U and on the same k-points, another state, with opposed spins and no net moment, has a gap that is 0.24 eV wider."]}, "run_times": {"this_property": ["Our DFT code, r²SCAN+U single point with Bader charges (20 atoms, 192 k-points, spin-polarised): 21 s on 16 vCPUs (AMD EPYC)."]}}